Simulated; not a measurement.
{"formula": "Hg2NbCl5", "space_group": "I4mm", "property": "electric field gradients and quadrupole couplings", "method": {"name": "r²SCAN+rVV10", "program": "dft", "known_error": "These runs use the DFT code's usual PAW data, as the ground state did."}, "notes": ["The gradients are for atoms at rest. Vzz is the tensor's principal value of largest size. A coupling is the size of eQVzz/h, for the isotope's tabulated quadrupole moment Q (Stone, IAEA, INDC(NDS)-0833, 2021). A site's number counts its element's sites in the structure's order.", "Spin–orbit coupling is left out, which can move the gradients at and beside Hg. In our tests it moved some heavy elements' by next to nothing, and Bi's in Bi₂Se₃ by over half.", "We haven't compared a gradient at Hg with measurement, so the known error doesn't cover it.", "The gradients are those of the magnetic state, whose order, uneven filling of the orbitals or slight distortion can give a site a gradient or an asymmetry that the structure's symmetry forbids. Where it makes a site's atoms differ, the largest is given. An NQR line leaves out the hyperfine field of that order, which would split it.", "The remaining notes are on the crystal's structure and ground state.", "Without a U, r²SCAN+rVV10 can turn an insulating oxide or halide with moments into a metal.", "r²SCAN+rVV10 can give a metal moments that are too large, or that the real one lacks, and can choose the wrong order."], "structure": {"cell": {"a": 8.996, "c": 5.588}, "sites": [["Hg", "4b", 0, 0.5, 0], ["Nb", "2a", 0, 0, 0.1959], ["Cl", "2a", 0, 0, 0.5983], ["Cl", "8c", 0.1781, 0.1781, 0.0923]], "relaxed_in": "r²SCAN+rVV10", "starting_structure": "a calculated one from the Alexandria database"}, "values": {"sites": {"Hg": {"Vzz_1e21_V_per_m2": -31.5, "asymmetry": 0.31, "Vzz_axis": "along c (towards a neighbouring Hg)", "isotope": "201Hg", "quadrupole_coupling_size_MHz": 295, "highest_NQR_line_MHz": 150}, "Nb": {"Vzz_1e21_V_per_m2": 20.5, "asymmetry": 0.0, "isotope": "93Nb", "quadrupole_coupling_size_MHz": 159, "highest_NQR_line_MHz": 26.5}, "Cl1": {"Vzz_1e21_V_per_m2": 8.56, "asymmetry": 0.0, "isotope": "35Cl", "quadrupole_coupling_size_MHz": 16.9, "highest_NQR_line_MHz": 8.45}, "Cl2": {"Vzz_1e21_V_per_m2": 8.47, "asymmetry": 0.57, "isotope": "35Cl", "quadrupole_coupling_size_MHz": 16.7, "highest_NQR_line_MHz": 8.81}}}, "ground_state": {"method": "r²SCAN+rVV10", "program": "dft", "energy_above_hull_meV_per_atom": 77, "magnetic_order": "antiferromagnetic"}, "notes_on_the_results": {"notes": ["At Nb, Cl1 and Cl2, a coarser mesh of k-points may change the gradient by up to a quarter, or by 0.04 × 10²¹ V/m² where it is small."]}, "run_times": {"this_property": ["r²SCAN+rVV10 single point with electric field gradients, 3 runs (16 atoms, 400 k-points, spin-polarised): 4.5 to 5.0 min each on 4 vCPUs (Intel Xeon), summing to 14 min.", "r²SCAN+rVV10 search for the lowest filling of the orbitals with electric field gradients (16 atoms, 400 k-points, spin-polarised): 8.8 min on 4 vCPUs (Intel Xeon).", "r²SCAN+rVV10 single point with electric field gradients on a coarser k-mesh as a check (16 atoms, 192 k-points, spin-polarised): 85 s on 4 vCPUs (Intel Xeon).", "Together these used 97 vCPU-minutes."]}}